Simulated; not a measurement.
{"subject": "Diffusion of one Mo adatom on Cu(111) with Au in a quarter of its top layer", "series": ["Adatoms on Cu(111) with Au in a quarter of its top layer, in which the adatom changes", "Mo adatoms on Cu(111), with a solute in a quarter of its top layer, in which the solute changes"], "substrate": "The cell has Au₄Cu₆₀ and one adatom, in 10.07 × 10.07 Å at 60°, and is 21.7 Å high. It was cut from the fcc crystal (a = 3.561 Å in r²SCAN+rVV10), with close-packed rows along x, and its lowest 32 atoms are held. The added element's arrangement is a chosen model, p(2×2), and wasn't compared with others, such as mixed, clustered or misfitted ones. The clean slab was relaxed in each semilocal method, also from one random shake, which found nothing lower by over 0.02 eV. No other reconstruction was tried, whatever the real face does.", "method": {"r²SCAN+rVV10": "Plane-wave PAW in the DFT code, with a cutoff of 450 eV (the middle of a smooth one), 3 × 3 k-points centred on Γ, Gaussian smearing of 0.15 eV extrapolated to zero, and a dipole correction. Spin is collinear, with a free moment. Each site and saddle is converged to 0.03 eV/Å on DFT's own forces, and each saddle's DFT curvature along its path is negative or nearly zero, unless a doubt says otherwise. Forces had an SCF tolerance of 1e-6 eV an atom, which is looser than the default. Each energy had the default, and the program's search for lower electronic states.", "PBEsol": "Converged in the same way at its own lattice constant (+0.1%), with a cutoff of 420 eV. Its points began at r²SCAN+rVV10's, and it had no search of its own for other sites or paths.", "RPBE": "Converged in the same way at its own lattice constant (+3.2%), with a cutoff of 420 eV. r²SCAN+rVV10's points didn't give its barriers, so it had a search of its own, from those paths.", "search": "The learned potential PET-MAD-S v1.6.0 and then PET-OMat-S v1.0.0, corrected to this case's 35 r²SCAN+rVV10 points, proposed the structures. From 10 unlike places it found 2 sites and traced 1 path between sites, and 5 exchanges with one surface atom, of which DFT followed the lowest if it came within about 0.6 eV of the hops. Every energy here is DFT's, but which sites a saddle joins, and the stability of each point in other directions, rest on that corrected potential.", "left_out": "The energies have no zero-point or thermal part, and no spin–orbit coupling. The cell is neutral, and the surface has no defects but those named."}, "known_errors": ["No measurement on a strained, capped, alloyed or partly covered metal was compared. Against 87 measured barriers on flat faces, mostly of metals, r²SCAN+rVV10's median error is 26% (0.08 eV), more often too high than too low, which misses our mark of 20%. Between cases that share an adatom or a substrate and differ by over 0.1 eV, it has the right order in 169 of 186 pairs, with a mean error of 47% of the mean difference. The measurements have errors too, and those of different laboratories sometimes differ severalfold. On the 67 that all three have, the median errors are 25% in r²SCAN+rVV10, 26% in PBEsol and 19% in RPBE.", "Against 26 measured adsorption energies of metal atoms, nearly all on metals, r²SCAN+rVV10's median error is 26% (0.53 eV; always guessing the measured median gives 15%), and it binds too strongly in 21. That misses our mark of 10%.", "A harder search from other starts, begun on another potential, was made for 24 random cases of this sort. It changed none of 31 barriers by over 0.03 eV, and 2 more had a value in only one of the searches. Rearranged structures are only met by chance, and it met one over 0.1 eV below the usual search's lowest in 1 of those cases. In one its lowest site was 1.6 eV (20%) higher.", "In 15 random cases on flat metals, two more layers with a finer k-mesh and more vacuum changed barriers by a mean of 0.01 eV (2% of their mean size) and at most 0.03 eV, and adsorption energies by a mean of 0.04 eV (1% or less of their mean size) and at most 0.14 eV. In 1 case the larger cell gave no barrier. In one more the two cells' lowest sites were unlike structures, 2.8 eV apart.", "In 11 random cases on flat metals, a wider cell changed barriers by a mean of 0.01 eV (3% of their mean size) and at most 0.07 eV, and adsorption energies by a mean of 0.04 eV (1% of their mean size) and at most 0.11 eV. In one more the two cells' lowest sites were unlike structures, 1.1 eV apart."], "meanings": "An adsorption energy is from the clean slab and the free atom, and is negative where the atom binds. A barrier for hopping is the highest saddle on the lowest route that was found from the adatom's lowest site to a copy of it, less that site's energy. A structure counts as rearranged, and not as a site, if an atom of the slab has left its place, or if the adatom lies over 2 Å below where it would touch the slab from above (by covalent radii). In an exchange the adatom takes a surface atom's place, and that atom becomes the adatom. Its barrier also counts from the lowest site.", "doubts": ["Some of these results are doubtful; see the notes after them."], "energies_eV": {"barrier for hopping, in the easiest direction": {"r²SCAN+rVV10": 0.175, "PBEsol": 0.193, "RPBE": 0.163}, "barrier for exchange with a surface atom": {"r²SCAN+rVV10": 1.066, "PBEsol": 0.884, "RPBE": 0.806}, "adsorption energy": {"r²SCAN+rVV10": -2.597, "PBEsol": -2.928, "RPBE": -2.037}}, "agreement_between_methods": ["The barrier for hopping spans 0.030 eV among these 3 methods, or 17% of their mean size.", "The adsorption energy spans 0.891 eV among these 3 methods, or 35% of their mean size.", "Of the easiest hop and exchange, the easiest hop is lower in r²SCAN+rVV10, PBEsol and RPBE.", "They agree on the sign of each energy that more than one of them gives."], "rates_per_second": {"about": "At 25, 100, 250 and 400 °C, for crossing one copy of that saddle from the site that its barrier counts from, by transition-state theory with no tunnelling or recrossing. Every method takes r²SCAN+rVV10's prefactors, which treat the adatom alone, on a held slab, as a quantum harmonic oscillator. The prefactors haven't been checked against measurements, and an error of 0.1 eV in a barrier changes a rate 49-fold at 25 °C and 5.6-fold at 400 °C.", "hopping, in the easiest direction": {"prefactor": "1.8e12, 1.8e12, 1.8e12, 1.8e12 (from vibrations of 1.6, 1.7 and 4.1 THz at the site, and 1.4 and 4.4 THz across the saddle)", "note": "The barrier is under 3 kT from 400 °C in RPBE. The motion is then no longer by separate hops, and the rate is only a scale.", "r²SCAN+rVV10": "1.9e9, 7.6e9, 3.6e10, 8.6e10", "PBEsol": "9.6e8, 4.4e9, 2.4e10, 6.3e10", "RPBE": "3.1e9, 1.1e10, 4.7e10, 1.1e11", "fastest_over_slowest": "3.2, 2.5, 1.9, 1.7"}, "exchange with a surface atom": {"prefactor": "1.8e12, 1.8e12, 1.8e12, 1.8e12 (assumed to be that for hopping in the easiest direction, so these rates may be tenfold off or more)", "r²SCAN+rVV10": "1.7e-6, 7.1e-3, 9.5e1, 1.8e4", "PBEsol": "2.0e-3, 2.0e0, 5.4e3, 4.2e5", "RPBE": "4.2e-2, 2.3e1, 3.0e4, 1.6e6", "fastest_over_slowest": "2.5e4, 3.2e3, 3.2e2, 88"}}, "routes_in_r²SCAN+rVV10": {"barrier for hopping, in the easiest direction": "Routes of this height span the whole plane. On the corrected potential one of them has 2 moves, of 2.9 and 2.9 Å, and advances by (-2.5, -4.4) Å.", "barrier for exchange with a surface atom": "On the corrected potential the Cu atom that is pushed out ends 3.1 Å from where the adatom was."}, "sites_and_saddles_in_r²SCAN+rVV10": {"lowest site": {"place": "an fcc hollow (above no atom of the second layer)", "nearest_neighbours_A": "1 Cu at 2.59, 1 Cu at 2.60, 1 Cu at 2.62", "height_over_the_clean_slab's_outermost_atom_A": 1.84, "most_displaced_atom_of_the_slab": "Au, by 0.16 Å", "adatom's_Bader_charge_e": 0.51, "adatom's_Hirshfeld_moment_muB": 4.21, "cell's_moment_muB": 5.08, "change_in_the_work_function_eV": -0.84, "atoms_around_the_adatom_A": "Mo 0.00 0.00 0.00; Cu 1.24 -0.78 -2.14; Cu -0.06 1.47 -2.14; Cu -1.34 -0.77 -2.12; Au 2.44 1.41 -1.69; Au -0.06 -2.92 -1.71; Au -2.56 1.42 -1.71"}, "saddle of the hop": {"energy_over_the_lowest_site_eV": 0.175, "place": "the site atop an atom", "nearest_neighbours_A": "1 Cu at 2.42", "height_over_the_clean_slab's_outermost_atom_A": 1.89, "most_displaced_atom_of_the_slab": "Cu, by 0.32 Å", "adatom's_Bader_charge_e": 0.55, "adatom's_Hirshfeld_moment_muB": 4.26, "cell's_moment_muB": 5.0, "change_in_the_work_function_eV": -0.81, "adatom's_rough_share_of_the_motion_along_the_path": 0.94, "atoms_around_the_adatom_A": "Mo 0.00 0.00 0.00; Cu 0.03 -0.01 -2.42; Au -1.22 -2.17 -1.68; Au 1.28 2.15 -1.68; Cu -2.47 -0.01 -2.05; Cu -1.22 2.15 -2.05; Cu 1.28 -2.17 -2.05; Cu 2.53 -0.02 -2.05"}, "saddle of the exchange": {"energy_over_the_lowest_site_eV": 1.066, "nearest_neighbours_A": "1 Cu at 2.47, 2 Cu at 2.53, 2 Au at 2.89", "height_over_the_clean_slab's_outermost_atom_A": 1.52, "most_displaced_atom_of_the_slab": "Cu, by 2.12 Å, with its neighbours 2 Cu at 2.33, 1 Mo at 2.47 Å", "adatom's_Bader_charge_e": 0.6, "adatom's_Hirshfeld_moment_muB": 3.6, "cell's_moment_muB": 4.52, "change_in_the_work_function_eV": -0.58, "adatom's_rough_share_of_the_motion_along_the_path": 0.4, "atoms_around_the_adatom_A": "Mo 0.00 0.00 0.00; Cu 0.00 -2.47 -0.11; Cu 1.29 1.15 -1.85; Cu -1.29 1.15 -1.85; Au 2.31 -1.11 -1.34; Au -2.31 -1.11 -1.34; Au 0.00 3.30 -1.46; Cu 0.00 0.34 -3.81; Cu 1.29 -3.35 -1.84; Cu -1.29 -3.36 -1.84"}, "end of the exchange": {"nearest_neighbours_A": "1 Cu at 2.48, 1 Cu at 2.52, 2 Cu at 2.54, 1 Cu at 2.55, 1 Cu at 2.57, 1 Cu at 2.58, 1 Cu at 2.59, 1 Au at 2.62, 1 Au at 2.63", "height_over_the_clean_slab's_outermost_atom_A": -0.21, "most_displaced_atom_of_the_slab": "Cu, by 2.48 Å, with its neighbours 1 Cu at 2.33, 1 Mo at 2.48, 1 Cu at 2.49 Å", "place": "in the place of the atom that it pushed out", "adatom's_Bader_charge_e": 0.69, "adatom's_Hirshfeld_moment_muB": 0.81, "cell's_moment_muB": 1.24, "change_in_the_work_function_eV": -0.35, "atoms_around_the_adatom_A": "Mo 0.00 0.00 0.00; Cu -0.26 -1.59 1.89; Cu -1.26 2.18 0.03; Cu -1.23 -0.75 -2.09; Cu 0.03 1.46 -2.08; Cu 1.32 2.19 0.01; Cu 1.32 -0.76 -2.07; Cu 1.33 -2.21 0.07; Cu -1.32 -2.22 -0.09; Au -2.49 -0.04 0.83; Au 2.61 -0.01 0.33; Cu -2.47 1.41 -2.03; Cu 0.05 -2.92 -2.06; Cu 2.56 1.43 -2.05"}, "other site 1": {"energy_over_the_lowest_site_eV": 0.008, "place": "an hcp hollow (above an atom of the second layer)", "nearest_neighbours_A": "1 Cu at 2.57, 1 Cu at 2.59, 1 Cu at 2.64", "height_over_the_clean_slab's_outermost_atom_A": 1.83, "most_displaced_atom_of_the_slab": "Au, by 0.17 Å", "adatom's_Bader_charge_e": 0.52, "adatom's_Hirshfeld_moment_muB": 4.19, "cell's_moment_muB": 5.0, "change_in_the_work_function_eV": -0.83, "atoms_around_the_adatom_A": "Mo 0.00 0.00 0.00; Cu 1.26 0.62 -2.16; Cu -1.34 0.62 -2.14; Cu -0.04 -1.60 -2.10; Au -0.04 2.75 -1.66; Au 2.46 -1.57 -1.70; Au -2.55 -1.58 -1.72; Cu -0.04 -0.13 -4.15"}}, "in_the_other_searches": {"RPBE": {"lowest site": {"place": "0.2 Å from an fcc hollow (above no atom of the second layer)", "nearest_neighbours_A": "2 Cu at 2.60, 1 Cu at 2.71, 1 Au at 3.15", "size_of_the_adatom's_moment_muB": 4.08}, "saddle of the easiest hop": {"place": "the site atop an atom", "nearest_neighbours_A": "1 Cu at 2.44", "size_of_the_adatom's_moment_muB": 4.13}}}, "clean_surface": {"work_function_eV": {"r²SCAN+rVV10": 5.05, "PBEsol": 5.06, "RPBE": 4.75}, "top_layer's_d_band_centre_from_the_Fermi_level_eV": {"r²SCAN+rVV10": {"Au": -4.49, "Cu": -2.69}}}, "free_atom": {"moment_muB": {"r²SCAN+rVV10": 6.0, "PBEsol": 6.0, "RPBE": 6.0}}, "notes_on_the_results": {"doubts": ["The separate search in RPBE gave a lower barrier for exchange with a surface atom. Its saddle isn't quite r²SCAN+rVV10's, so the difference may be a missed path's, and not the functional's.", "At the saddle of the hop the curvature along the estimated path is +0.39 eV/Å² in RPBE, so it may be a shallow dip beside a slightly higher saddle."]}, "run_times": ["r²SCAN+rVV10 relaxation of a bulk metal in the DFT code (1 atoms): 8 s on 8 vCPUs (AMD EPYC).", "r²SCAN+rVV10 relaxation of a clean slab (64 atoms): 315 s on 16 vCPUs (AMD EPYC).", "search for sites and paths on the learned potential PET-MAD-S v1.6.0 (65 atoms): 407 s on 8 vCPUs (AMD EPYC).", "r²SCAN+rVV10 single points that steer the search in the DFT code, 11 runs (65 atoms): 91 to 326 s each on 16 vCPUs (AMD EPYC, AMD EPYC 9755, AMD EPYC 9R45, Intel Xeon, Intel Xeon 6975P-C).", "search for sites and paths on the learned potential PET-OMat-S v1.0.0, corrected to the DFT points so far, 8 runs (65 atoms): 177 to 408 s each on 8 vCPUs (AMD EPYC, Intel Xeon).", "r²SCAN+rVV10 points that settle a minimum, and its search for lower states, in the DFT code, 3 runs (65 atoms): 309 to 837 s each on 16 vCPUs (Intel Xeon, Intel Xeon Platinum 8488C).", "r²SCAN+rVV10 points that settle a saddle, and its search for lower states, in the DFT code, 2 runs (65 atoms): 388 to 1,512 s each on 16 vCPUs (AMD EPYC, Intel Xeon).", "r²SCAN+rVV10 single point of a clean slab, with the search for lower states, in the DFT code (64 atoms): 430 s on 16 vCPUs (Intel Xeon).", "r²SCAN+rVV10 states of a free atom in the DFT code (1 atoms): 25 s on 8 vCPUs (AMD EPYC).", "r²SCAN+rVV10 single points for the adatom's vibrations in the DFT code, 2 runs (65 atoms): 311 to 337 s each on 16 vCPUs (AMD EPYC).", "PBEsol relaxation of a bulk metal in the DFT code (1 atoms): 7 s on 8 vCPUs (AMD EPYC).", "PBEsol relaxation of a clean slab, 2 runs (64 atoms): 57 to 538 s each on 16 vCPUs (Intel Xeon).", "PBEsol single point of a clean slab, with the search for lower states, in the DFT code (64 atoms): 244 s on 16 vCPUs (AMD EPYC).", "PBEsol states of a free atom in the DFT code (1 atoms): 10 s on 8 vCPUs (AMD EPYC).", "PBEsol points that settle a minimum, and its search for lower states, in the DFT code, 2 runs (65 atoms): 296 to 466 s each on 16 vCPUs (AMD EPYC, Intel Xeon).", "PBEsol points that settle a saddle, and its search for lower states, in the DFT code, 2 runs (65 atoms): 488 to 784 s each on 16 vCPUs (Intel Xeon 6975P-C, Intel Xeon Platinum 8488C).", "RPBE relaxation of a bulk metal in the DFT code (1 atoms): 6 s on 8 vCPUs (AMD EPYC).", "RPBE relaxation of a clean slab, 2 runs (64 atoms): 57 to 257 s each on 16 vCPUs (Intel Xeon).", "RPBE single point of a clean slab, with the search for lower states, in the DFT code (64 atoms): 231 s on 16 vCPUs (Intel Xeon).", "RPBE states of a free atom in the DFT code (1 atoms): 9 s on 8 vCPUs (AMD EPYC).", "RPBE points that settle a minimum, and its search for lower states, in the DFT code, 3 runs (65 atoms): 354 to 1,632 s each on 16 vCPUs (AMD EPYC 9755, Intel Xeon, Intel Xeon Platinum 8488C).", "RPBE points that settle a saddle, and its search for lower states, in the DFT code, 3 runs (65 atoms): 460 to 936 s each on 16 vCPUs (AMD EPYC, Intel Xeon).", "RPBE single points that steer the search in the DFT code, 4 runs (65 atoms): 100 to 222 s each on 16 vCPUs (AMD EPYC, AMD EPYC 9755, Intel Xeon, Intel Xeon Platinum 8375C)."]}